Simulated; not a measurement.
{"formula": "FeB", "space_group": "Cmcm", "property": "relaxed structure and formation energy", "method": {"name": "r²SCAN", "program": "dft", "known_error": "On magnetic metals in our tests, it missed measured formation enthalpies by 0.08 eV per atom and volumes by 2% on average."}, "notes": ["A learned potential took the relaxation's first steps, and DFT finished it. No distortion of lower symmetry was looked for, except any that an order of spins or orbitals brings, so the crystal may be unstable against one.", "The hull is built from a list of measured and predicted phases of these elements, in the same method. Most of those were relaxed by a learned potential and then loosely by DFT, which in a few left the potential's cell as it was.", "In our tests the cohesive energies of 22 transition metals missed by 0.4 eV per atom on average, and a compound carries its elements' errors in proportion.", "The states at the Fermi level are averaged over about 0.1 eV.", "The formation energy is relative to ferromagnetic bcc Fe and α-rhombohedral B.", "r²SCAN puts the magnetic metals Cr, Fe and Co too low in energy beside many of their compounds, so one that has been made can seem unstable, most of all where that element is among its competing phases. In our tests, the formation energies of CoSb, Co₂P, Zr₂Co, HfCo₂, FeGe, FeSi and Cr₃Si lay about 0.1 to 0.2 eV per atom above measured ones, but those of Pt's alloys with Cr or Fe (CrPt₃, FePt, FePt₃ and Fe₃Pt) lay about as far below.", "r²SCAN can give a metal moments that are too large, or that the real one lacks, and can choose the wrong order."], "structure": {"cell": {"a": 2.905, "b": 7.593, "c": 2.922}, "sites": [["Fe", "4c", 0, 0.1457, 0.25], ["B", "4c", 0, 0.4336, 0.25]], "relaxed_in": "r²SCAN", "before_relaxation": {"source": "a calculated one from the Materials Project", "space_group": "Cmcm", "cell": {"a": 2.905, "b": 7.584, "c": 2.921}, "sites": [["Fe", "4c", 0, 0.1458, 0.25], ["B", "4c", 0, 0.4334, 0.25]]}}, "values": {"formation_energy_eV_per_atom": -0.265, "energy_above_hull_meV_per_atom": 0, "cohesive_energy_eV_per_atom": 5.69, "band_gap_eV": 0.0, "states_at_fermi_level_per_eV_per_atom": 0.46, "unenhanced_sommerfeld_coefficient_mJ_per_K2_per_mol_of_atoms": 1.09, "density_g_per_cm3": 6.87, "volume_Å3_per_atom": 8.06, "magnetic_order": "ferromagnetic", "kind_of_order_is_decided_in_this_method": true, "net_moment_μB_per_formula_unit": 1.92, "dimensions_of_bonding": 3, "is_polar": false, "nearest_neighbours_Å": {"B–B": 1.78, "Fe–B": 2.15}, "neighbours": {"Fe": "7 B (4 at 2.15, 2 at 2.17 and 1 at 2.19 Å) and 10 Fe at 2.60 to 2.92 Å", "B": "2 B at 1.78 Å (111° apart) and 7 Fe (4 at 2.15, 2 at 2.17 and 1 at 2.19 Å)"}, "lowest_mixture_of_other_formulas": [{"formula": "Fe3B2", "space_group": "P4/mbm", "share_of_atoms": 0.735, "formation_energy_eV_per_atom": -0.254, "structure_is_from": "OQMD"}, {"formula": "Fe2B7", "space_group": "Pbam", "share_of_atoms": 0.265, "formation_energy_eV_per_atom": -0.103, "structure_is_from": "the Materials Project"}], "energy_above_that_mixture_meV_per_atom": -51}, "measured": ["The measured magnetic order is ferromagnetic, by magnetic measurements, on a milled powder (Barinov et al., Physica Status Solidi (a), 1991).", "A real order can be non-collinear, or repeat over a longer distance than any of the few arrangements that are calculated.", "Measured on FeB (Pnma): Sommerfeld coefficient 5.165 mJ/(K²·mol of atoms).", "Measured on FeB (Pnma): band gap 0 eV (a metal, no gap).", "Measured on FeB (orthorhombic, Pnma): density 6.73 g/cm³ (theoretical density).", "Measured on FeB (orthorhombic, Pnma): density 6.73 g/cm³.", "Measured on FeB (Pnma): density 6.75 g/cm³.", "Measured on FeB (Pnma): formation enthalpy -17 kcal/mol, or -0.369 eV/atom (298 K).", "Measured on FeB (orthorhombic, Pnma): formation enthalpy -0.377 eV/atom (298 K).", "Measured on FeB (orthorhombic, Pnma): formation enthalpy -0.369 eV/atom.", "Measured on FeB (Pnma): saturation moment per atom 0.549 μB (powder, magnetometry).", "Measured on FeB (Pnma): saturation moment per atom 0.56 μB (extrapolated to 0 K).", "Measured on FeB (FeB type, Pnma): saturation moment per atom 0.56 μB (bulk magnetic measurements).", "Measured on FeB (Pnma): volume 8.23 Å³/atom (300 K, diffraction)."], "notes_on_the_results": {"notes": ["Another structure of this formula, one from the Materials Project in space group I4_1/amd, lies 8 meV per atom above the crystal.", "The relaxed crystal is itself among the listed phases, one from the Materials Project, and the Materials Project or the COD lists a sample in its space group."]}, "run_times": {"relaxation_and_ground_state": ["r²SCAN single point, 12 runs: from 6 s (4 atoms, 1,440 k-points, light settings) to 44 s (4 atoms, 1,200 k-points, spin-polarised, light settings) on 4 vCPUs (Intel Xeon), summing to 4.1 min.", "r²SCAN single point, 8 runs (spin-polarised): from 12 s (8 atoms, 720 k-points, light settings) to 23 s (16 atoms, 384 k-points, light settings) on 16 vCPUs, summing to 2.0 min.", "r²SCAN relaxation, 6 runs (spin-polarised): from 57 s (8 atoms, 616 k-points, 8 steps) to 2.5 min (4 atoms, 6,912 k-points, 9 steps) on 16 vCPUs, summing to 10 min.", "r²SCAN relaxation, 2 runs (4 atoms, 1,200 k-points): 11 s (2 steps) and 75 s (10 steps) on 4 vCPUs (Intel Xeon).", "r²SCAN single point with band energies (4 atoms, 6,912 k-points, bands at 1,002 k-points, spin-polarised): 53 s on 16 vCPUs (Intel Xeon).", "Together these used 3.9 vCPU-hours."]}}